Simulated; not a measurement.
{"property": "adsorption energy", "adsorbate": "SiMe3(NMe2)", "adsorbate_name": "(dimethylamino)trimethylsilane", "adsorbate_formula": "C5H15NSi", "surface": "bare hexagonal La₂O₃(0001)", "series": ["Adsorption of trimethylsilyl compounds, Me3SiX, on bare hexagonal La₂O₃(0001), changing the group X", "Adsorption of SiMe3(NMe2) on bare oxides, changing the oxide", "Adsorption of SiMe3(NMe2) on hexagonal La₂O₃(0001), changing how the surface is ended"], "definition": "The energy of the slab with one adsorbate, less those of the relaxed clean slab and the free adsorbate, so that a negative one means binding. It has no zero-point, thermal or spin–orbit term.", "method": "Plane-wave PAW DFT, with a dipole correction and Gaussian smearing of 0.01 eV, extrapolated to none. r²SCAN+rVV10 relaxed the slabs at a cutoff of 570 eV with the Γ point. rev-vdW-DF2, RPBE-D3, HSE06-D3 and ωB97M-V are self-consistent single points on those structures, at 510 eV (570 for ωB97M-V). D3 is the dftd3 library's, with zero damping for RPBE and Becke–Johnson damping for HSE06. The free adsorbate is in a box, at Γ, relaxed from a conformer that the learned potential OrbMol chose. The DFT code's cutoffs are the middle of a smooth edge, and its single points have its search for lower electronic states. The slab's runs have no spin, and that with the adsorbate was tested for a magnetic state.", "slab": "The slab was cut from the bulk crystal, with 2 layers of five planes, of which the lowest is held. Its back is bare and relaxed. Its cell has 54 O and 36 La, and one adsorbate on one side, which is 0.83 per nm².", "search": "The learned potential PET-MAD with D3 and another learned potential proposed poses from 240 starts and 48 further moves. DFT took a few steps in 10 trials, and went on to relax 5. The search was for the whole molecule, and didn't look for its reactions, whose products may lie much lower. Starts were put in contact, so a barrier may lie between the gas and a structure here.", "known_errors": "Against 25 measured energies of small molecules on bare MgO, TiO₂ and ZnO, r²SCAN+rVV10 passed our check. It missed them by 0.12 eV on average (20% of their mean), always binding too strongly, and changes between like cases by 0.08 eV (23%). The other methods' errors in the energies were 9% in rev-vdW-DF2, 17% in RPBE-D3, 24% in HSE06-D3 and 19% in ωB97M-V. None of those adsorbates had Si, so this case counts as unchecked. In 76 adsorptions of molecules on silicon and, less often, its oxide and nitride, mostly weak ones, the mean differences from our values corrected to CCSD(T) were 8% (0.05 eV) for r²SCAN+rVV10, 10% for rev-vdW-DF2, 12% for ωB97M-V, 15% for RPBE-D3 and 17% for HSE06-D3. In 70 random cases, two searches that were at least as thorough as this one differed by over 0.05 eV in five (by up to 1.2 eV, or about 50%), and in a sixth only one of them found a minimum with the molecule whole. So a lower structure is missed in a few per cent or more. In 25 cases, 1.3 to 2 times the area moved the energy by 0.02 eV on average (1%), and 0.19 at most. In 27 cases on nine crystalline faces, a slab half as thick again moved it by 0.01 eV on average (1%) and 0.08 at most, but on rutile TiO₂(110) the thickness moved it by up to 0.3 eV (12%).", "adsorption_energy_eV": {"r²SCAN+rVV10": -0.95, "rev-vdW-DF2": -0.78, "RPBE-D3": -0.88, "HSE06-D3": -1.2, "ωB97M-V": -1.01}, "agreement": "The 5 functionals agree on the sign. They span 0.42 eV, or 44% of r²SCAN+rVV10's value.", "log10_of_the_desorption_rate_per_s": {"about": "Only an estimate, which takes the binding energy for the barrier. Its prefactor of 1e16 per second is assumed, and could be off by two or three powers of ten. Each 0.1 eV of error in the energy is about another, and r²SCAN+rVV10 mostly binds too strongly, so the true rate is probably higher, and may lie outside the range. A reaction may come first.", "150 °C": {"r²SCAN+rVV10": 5, "range_over_the_functionals": [2, 7]}, "300 °C": {"r²SCAN+rVV10": 8, "range_over_the_functionals": [5, 9]}}, "in_r²SCAN+rVV10": {"geometry": {"about": "A bond here is a distance within 0.4 Å of the sum of two covalent radii, or 0.3 Å with H.", "binding": "Its N is bonded to 1 La of the surface.", "bonds_to_the_surface": {"adsorbate N (which had bonds to 2 C and 1 Si) to surface La (which had bonds to 6 O)": {"ang": [2.9], "bond_index_ICOBI": [0.22]}}, "height_of_its_lowest_N_over_the_outermost_O_ang": 2.43, "its_most_changed_bonds_free_and_adsorbed_ang": {"Si–N": [[1.735, 1.78]], "C–N": [[1.449, 1.472], [1.449, 1.47]], "Si–C": [[1.877, 1.865], [1.869, 1.874], [1.869, 1.868]]}, "angles_free_and_adsorbed_deg": {"at its bonded N": [[111.6, 120.0, 120.1], [109.5, 112.3, 112.4]]}, "largest_move_in_the_slab_but_for_H_ang": {"La": 0.13}, "shortest_distance_to_its_periodic_images_ang": 6.17}, "parts_of_the_energy_eV": {"straining_the_slab": 0.08, "straining_the_adsorbate": 0.14, "between_its_periodic_images_without_the_slab": 0.0, "joining_the_two_in_those_shapes": -1.17}, "rVV10's_term_within_the_whole_eV": -0.5, "bader_charges_e": {"net_on_the_adsorbate's_atoms": -0.02, "at_its_closest_bonds_before_and_after": {"adsorbate N (which had bonds to 2 C and 1 Si)": [-1.51, -1.47], "surface La (which had bonds to 6 O)": [2.09, 2.09]}}, "dipole_of_the_free_adsorbate_debye": 0.21, "shift_of_the_vacuum_level_on_adsorption_eV": -0.46, "other_relaxed_structures": [{"binding": "Its H is near enough to the surface's La for a long or partial bond.", "closest_bonds": ["adsorbate H (which had bonds to 1 C) to surface La (which had bonds to 6 O), 2.78 Å"], "energy_from_the_same_zero_eV": -0.63}], "structure": {"about": "In Å, from the slab's nearest atom, with z along the outward normal.", "cell_ang": [[11.786, 0.0, 0.0], [-5.893, 10.207, 0.0], [0.0, 0.0, 31.0]], "adsorbate": ["Si 2.61 1.44 3.34", "C 2.69 1.95 5.15", "H 2.40 2.99 5.30", "H 2.01 1.32 5.73", "H 3.69 1.82 5.57", "C 0.93 1.89 2.67", "H 0.63 1.17 1.91", "H 0.91 2.90 2.26", "H 0.18 1.84 3.47", "C 2.92 -0.39 3.18", "H 2.00 -0.95 3.38", "H 3.68 -0.75 3.88", "H 3.26 -0.62 2.17", "C 5.23 1.78 2.73", "N 3.88 2.30 2.44", "C 3.86 3.75 2.68", "H 5.29 0.73 2.44", "H 5.49 1.86 3.80", "H 5.96 2.35 2.16", "H 2.86 4.14 2.48", "H 4.56 4.25 2.00", "H 4.14 4.01 3.71"], "nearest_atoms_of_the_slab": ["O 0.00 0.00 0.00", "O 3.93 -0.03 -0.01", "O 5.92 3.43 -0.02", "O 1.94 3.45 -0.05", "La -0.02 2.29 -0.61", "La 3.91 2.27 -0.46", "La 1.96 -1.14 -0.63", "La 5.89 5.70 -0.62", "O 3.93 6.82 0.04", "La 7.87 2.28 -0.61", "O 7.86 0.02 0.04", "La 1.97 5.71 -0.62", "La 5.91 -1.12 -0.62", "O -1.97 3.41 0.02", "O 1.96 -3.39 0.02"]}}, "orbital_levels_from_the_vacuum_eV": {"about": "A thin slab's edges differ from a thick crystal's, and may be those of either face. An empty level within 1.2 eV of the vacuum is left out.", "r²SCAN+rVV10": {"clean_slab_over_the_whole_zone": {"highest_filled": -5.74, "lowest_empty": -1.34}, "free_adsorbate": {"highest_filled": -4.97}, "clean_slab_on_the_mesh": {"highest_filled": -5.81, "lowest_empty": -1.34}, "with_the_adsorbate_on_the_mesh": {"highest_filled": -5.34, "shares_of_those_on_the_adsorbate": [0.01]}}, "HSE06": {"clean_slab_over_the_whole_zone": {"highest_filled": -6.36}, "free_adsorbate": {"highest_filled": -5.67}, "clean_slab_on_the_mesh": {"highest_filled": -6.44}, "with_the_adsorbate_on_the_mesh": {"highest_filled": -6.0, "shares_of_those_on_the_adsorbate": [0.02]}}}, "runs_below": "They are those on the slab with its adsorbate, and any that ran out of memory. The references' had like inputs, and are left out with their warnings. The first steps were stopped after six on purpose, which the DFT code can call a failure.", "run_times": ["relaxations with a learned potential, and not DFT (112 atoms): 35 s on one shared H100.", "search for poses with the learned potential PET-MAD-S 1.6.0 and D3 (112 atoms): 1,556 s on 16 vCPUs (AMD EPYC).", "r²SCAN+rVV10 first steps from several poses in the DFT code, 3 runs (112 atoms): 242 to 655 s each on 8 vCPUs (AMD EPYC).", "r²SCAN+rVV10 relaxation, 4 runs (112 atoms): 60 to 409 s each on 8 vCPUs (AMD EPYC).", "r²SCAN+rVV10 single point, 3 runs (112 atoms): 169 to 326 s each on 8 vCPUs (AMD EPYC).", "rev-vdW-DF2 and RPBE single points (112 atoms): 61 s on 8 vCPUs (AMD EPYC).", "HSE06 single point (112 atoms): 20 s on one H200.", "ωB97M-V single point (112 atoms): 31 s on one H200."]}